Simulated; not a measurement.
{"property": "capture of carriers at a defect's level", "host": "β-Ga₂O₃", "formula": "Ga2O3", "space_group": "C2/m", "defect": "Ca on a site of Ga next to Li on a site of Ga", "symbol": "Ca_Ga–Li_Ga", "level": "(-2/-3)", "lies_on": "site 1 of Ga's 2 kinds (4 O at a mean 1.84 Å in the crystal) and site 2 of Ga's 2 kinds (6 O at a mean 2.00 Å in the crystal)", "method": "Every value is calculated by DFT, and not measured, in our plane-wave PAW DFT code. Each is under its method's name: the screened hybrid HSE06; DD-r²SCAN, which is r²SCAN with a share of 1/ε∞ = 0.265 of unscreened exact exchange; the middle-range hybrid HISS; or plain r²SCAN, whose gap is too narrow. The cell has 170 sites, on r²SCAN's lattice, with one mean-value k-point and smooth cutoffs centred on 510 eV (HSE06 and HISS) and 540 eV (DD-r²SCAN and r²SCAN). Each charge's start came from a search of many sites, shapes and spins in r²SCAN and HSE06, on an earlier build. HSE06 relaxed those starts. To find two states that a downhill path joins, one charge's structure is then given the other charge and relaxed. Each method relaxed both states at those spins, and followed each along the line through the minima, with closed shells kept unpolarised. Lower electronic states were searched for at both minima's structures, and not at the other points. The points take a looser SCF tolerance than the default, which moved a test's energy by under 0.2 meV. Where the carrier leaves its orbital on the defect, the difference of the two curves is extended as a straight line. Levels have Kumagai and Oba's correction (Phys. Rev. B 89, 195205), and count from that method's own band edges. The ions beyond the cell are added, as a second vibration that a point charge displaces, to the relaxation energies, Huang–Rhys factors, light, barriers and cross-sections. Cross-sections follow Alkauskas, Yan and Van de Walle (Phys. Rev. B 90, 075202), on each method's anharmonic curves. All take HSE06's electron–phonon coupling with the bands within 26 meV of the edge, uncorrected for the cell's charge, and a point charge's Sommerfeld factor at HSE06's harmonic mean mass. That analysis is by our own code. There is no spin–orbit coupling, dispersion term, vibrational entropy or narrowing of the gap by vibrations.", "lab_check": {"result": "This kind missed most of the marks that were set before it was compared with measurements. Only its levels passed. The figures are HSE06's, mostly for Si, Ge and GaN, and no gate oxide or silicon nitride was checked.", "levels": "Passed in HSE06 and DD-r²SCAN, and missed in the other two. 55 of 57 were found, and missed by 0.13 eV on average (10% of the gap), and by up to 0.67. DD-r²SCAN's missed by 0.13, HISS's by 0.18 and r²SCAN's by 0.28. Differences within a host missed by 0.14 eV, which is 90% of their mean size, though those over 0.2 eV had the right sign in 93% of pairs. The only three in oxides (Ga₂O₃ and ZnO) were all about 0.4 eV too shallow (34 to 71% of their depth). HSE06's gaps of GaN and AlN are 8% too narrow, and the other hybrids' 5 to 16% too wide. Oxides' gaps may be further off.", "relaxation_energies": "Missed. 20 were too large by 0.17 eV on average (53% of the measured mean), as an offset and not a factor, and the other hybrids' were larger still. In GaN about 0.07 eV of that comes from how the measured ones are defined. Changes within a host were good to 28%, and those over 0.1 eV had the right sign in 96% of pairs. Ten phonon energies were 37% too low, largely as they leave out the ions beyond the cell.", "light": "Missed. All 16 energies were too low, by 0.45 eV on average (17%; DD-r²SCAN's missed by 12% and HISS's by 11%) and by up to 1.3 in ZnO, though changes over 0.2 eV within a host all had the right sign. Ten widths in GaN were within 11% on average, but their order was unreliable.", "cross_sections": "Missed badly. 30 of 44 got a value. The 16 that release under three times their relaxation energy were off by a median factor of 10, and by up to 10⁵. The other 14 were off by a median factor of about 6,000, and by up to 10¹⁰ or more, nearly all too low, as were all 7 at attractive centres.", "barriers": "Missed. The cross-sections' own had a value for only 11, which missed by 0.02 eV on average, or as much as their size. Of the 16 classical barriers on the curves, 8 were under 0.1 eV, and the rest were 0.12 to 2.3 eV. So a high barrier or a small cross-section here doesn't show that the real capture is slow."}, "known_error": "A random sample, of 69 levels of 25 defects, was repeated in HSE06 in a cell about twice as large, at one k-point. In gaps over 2 eV the levels moved by 0.3% of the gap on average, the relaxation energies by 1.5% of their mean and the barriers by 5% of theirs. In narrower gaps those were 1.3%, 7% and 27%, the last mostly in a few cases. Cross-sections typically moved under twofold, but at worst by over 10⁵ (in Ge). By the later, fuller set of those repeats, about one in nine distances between the minima, and one in seven Huang–Rhys factors, moved by 10% or more. Searching 26 crossings in all coordinates changed their barriers by about 20% of their mean, and lowered 5 by over 0.1 eV. In a small cell, VASP's HSE06 repeated 172 sums of the two relaxation energies to 0.3% of their mean in the wider gaps, and to 0.5% in the narrower. In one more it ended in another electronic state, and was 55% higher. A barrier that rests on an extended curve is rough. Searching 61 defects again, with three times the random moves, found a lower state at 7 of their 183 stable charges (4%).", "definitions": "Q is the mass-weighted distance along the straight line from the higher charge's minimum (x = 0) to the lower's (x = 1). A charge's relaxation energy is its energy at the other's structure above its own minimum. Its phonon energy is from the cell's curvature along Q about that minimum, and its Huang–Rhys factor counts the phonons in its relaxation. A barrier on the curves is the least classical energy at which the two states meet, with the carrier at its band's edge. Tunnelling or a crossing off the line can make a real activation energy far lower, and a repulsive centre's field adds to it. Marcus's is (released − λ)²/4λ, for the mean relaxation energy λ, where the two are within twofold. A capture is inverted if it releases more than the final charge's relaxation energy. Light's energies are vertical ones, between the level and that band's edge. They're given where they lie in the gap and both charges keep the carrier on the defect, and don't show that it glows. A width is at half height, for a Gaussian. It takes one vibration along the line for all those in the cell, and so is narrower than they would give wherever soft and stiff ones both take part. A cross-section is for direct capture by many phonons alone, into one final structure, and is the coefficient over √(3kT/m), with the density-of-states mass. It leaves out capture through excited or hydrogen-like states, other vibrations, Auger capture and light, so a real one can be far larger. The carrier is taken to be in its band, though many oxides trap holes by themselves. A host's atom between the sites, with an empty site beside it, has sometimes just swung aside by about 1 Å, with its bonds whole. A small v is a vacancy.", "notes_with_values_in_HSE06_unless_they_name_another_method": ["In this host HSE06 traps a hole with no defect, about 0.24 eV from its band's edge. So a defect binds one only by as much as its level is deeper than that.", "Some of these results are doubtful; see the notes after them."], "band_gap_eV": {"HSE06": 4.21, "DD-r²SCAN": 5.54, "HISS": 5.39, "r²SCAN": 3.02}, "level_above_valence_band_eV": {"HSE06": 2.69, "DD-r²SCAN": 3.55, "HISS": 3.41, "r²SCAN": 1.82}, "distance_between_the_minima_u½Å": {"HSE06": 2.85, "DD-r²SCAN": 2.69, "HISS": 2.65, "r²SCAN": 3.01}, "longest_move_of_an_atom_Å": {"HSE06": 0.33, "DD-r²SCAN": 0.29, "HISS": 0.27, "r²SCAN": 0.39}, "part_of_each_relaxation_energy_from_ions_beyond_the_cell_eV": 0.3, "states": [{"charge": -2, "net_spin_μB": 1, "structure_in_HSE06": "One Ca lies on a 6-fold site of Ga, with 6 O at 2.15 to 2.36 Å. One Li lies on a 4-fold site of Ga, with 4 O at 1.84 to 1.95 Å. Those two atoms are 3.35 Å apart.", "relaxation_energy_eV": {"HSE06": 1.29, "DD-r²SCAN": 1.37, "HISS": 1.41, "r²SCAN": 0.96}, "phonon_energy_meV": {"HSE06": 34, "DD-r²SCAN": 36, "HISS": 37, "r²SCAN": 30}, "Huang_Rhys_factor": {"HSE06": 33.0, "DD-r²SCAN": 34.0, "HISS": 34.0, "r²SCAN": 26.0}}, {"charge": -3, "net_spin_μB": 0, "structure_in_HSE06": "One Ca lies on a 6-fold site of Ga, with 6 O at 2.15 to 2.43 Å. One Li lies on a 4-fold site of Ga, with 4 O at 1.87 to 1.96 Å. Those two atoms are 3.10 Å apart.", "relaxation_energy_eV": {"HSE06": 1.34, "DD-r²SCAN": 1.39, "HISS": 1.43, "r²SCAN": 1.23}, "phonon_energy_meV": {"HSE06": 33, "DD-r²SCAN": 36, "HISS": 37, "r²SCAN": 29}, "Huang_Rhys_factor": {"HSE06": 36.0, "DD-r²SCAN": 34.0, "HISS": 34.0, "r²SCAN": 36.0}}], "electron_capture": {"reaction": "Ca_Ga–Li_Ga(-2) + e⁻ → Ca_Ga–Li_Ga(-3)", "centre": "repulsive", "energy_released_eV": {"HSE06": 1.52, "DD-r²SCAN": 1.99, "HISS": 1.98, "r²SCAN": 1.2}, "barrier_on_the_curves_eV": {"HSE06": 0.01, "DD-r²SCAN": 0.07, "HISS": 0.06, "r²SCAN": 0.0}, "Marcus's_barrier_eV": {"HSE06": 0.01, "DD-r²SCAN": 0.07, "HISS": 0.05, "r²SCAN": 0.0}, "emitted_light_eV": {"HSE06": 0.18, "DD-r²SCAN": 0.6, "HISS": 0.55}, "absorbed_light_that_frees_the_carrier_eV": {"HSE06": 2.81, "DD-r²SCAN": 3.36, "HISS": 3.39, "r²SCAN": 2.16}, "direct_multiphonon_cross_section_at_300_K_cm²": {"HSE06": 8.8e-19, "DD-r²SCAN": 1.6e-19, "HISS": 2.1e-19, "r²SCAN": 1.1e-18}, "its_range_among_the_hybrids_in_decades": 0.7, "in_HSE06": {"coupling_eV_per_u½Å": 0.0094, "coupling_taken_at": "Ca_Ga–Li_Ga(-3)", "Sommerfeld_factor_at_300_K": 0.0013, "coefficient_at_300_K_cm³_per_s": 2e-11, "cross_section_cm²": {"150 K": 1.2e-19, "450 K": 2e-18}, "its_activation_energy_near_300_K_eV": 0.06}}, "hole_capture": {"reaction": "Ca_Ga–Li_Ga(-3) + h⁺ → Ca_Ga–Li_Ga(-2)", "centre": "attractive", "energy_released_eV": {"HSE06": 2.69, "DD-r²SCAN": 3.55, "HISS": 3.41, "r²SCAN": 1.82}, "barrier_rests_on_an_extended_curve_in": "HSE06, DD-r²SCAN and HISS", "Marcus's_barrier_eV": {"HSE06": 0.36, "DD-r²SCAN": 0.85, "HISS": 0.7, "r²SCAN": 0.12}, "emitted_light_eV": {"HSE06": 1.4, "DD-r²SCAN": 2.18, "HISS": 2.0, "r²SCAN": 0.86}, "its_width_at_0_K_eV": {"HSE06": 0.52, "DD-r²SCAN": 0.56, "HISS": 0.58, "r²SCAN": 0.42}, "absorbed_light_that_frees_the_carrier_eV": {"HSE06": 4.03, "DD-r²SCAN": 4.94, "HISS": 4.84}, "doubts_on_the_cross_section": "With the coupling at Ca_Ga–Li_Ga(-3) instead, HSE06 gives 1.1e-17 cm². An attractive centre often captures much faster through its hydrogen-like states.", "direct_multiphonon_cross_section_at_300_K_cm²": {"HSE06": 2.1e-16, "DD-r²SCAN": 8.7e-22, "HISS": 5.2e-20, "r²SCAN": 8e-15}, "its_range_among_the_hybrids_in_decades": 5.4, "in_HSE06": {"coupling_eV_per_u½Å": 0.052, "coupling_taken_at": "Ca_Ga–Li_Ga(-2)", "Sommerfeld_factor_at_300_K": 84.0, "coefficient_at_300_K_cm³_per_s": 1.3e-09, "cross_section_cm²": {"150 K": 4.8e-17, "450 K": 1e-15}, "its_activation_energy_near_300_K_eV": 0.09}}, "agreement_between_methods": {"the_level_lies": {"in the gap's upper half": "HSE06, DD-r²SCAN, HISS and r²SCAN"}, "the_lower_barrier_on_the_curves_is": {"the electron's": "HSE06, DD-r²SCAN, HISS and r²SCAN"}, "the_electron's_capture_is": {"inverted": "HSE06, DD-r²SCAN and HISS", "not inverted": "r²SCAN"}, "the_hole's_capture_is": {"inverted": "HSE06, DD-r²SCAN, HISS and r²SCAN"}, "range_of_λ_among_the_hybrids_as_percent_of_its_mean": 7}, "atoms_in_HSE06": {"orbital_that_takes_the_carrier": "By Löwdin's projections at x = 0.5 and one k-point, which can make like atoms differ, it has 80% on O4 (mostly p), and 1% on the half of the atoms that is furthest from the defect.", "bonds_and_near_distances_that_change_most_Å_from_-2_to_-3": ["O4–Ca1 2.281 → 2.146", "O12–Ga1 1.997 → 2.130", "Ga1–O4 1.925 → 1.805", "O11–Ga2 2.086 → 1.980", "O3–Li1 1.862 → 1.957", "O2–Li1 1.856 → 1.929"], "columns": "atom | place at x = 0, in Å from the defect's middle | move to x = 1, in Å | moments at x = 0 and 1, in μB | Bader charges likewise", "nearest_atoms": ["Ca1 | 0.08 -0.75 1.50 | 0.03 0.05 -0.03 | 0.01 0.00 | 1.59 1.57", "Li1 | -0.08 0.75 -1.50 | 0.08 0.06 0.26 | 0.01 0.00 | 0.89 0.89", "O1 | -1.09 2.29 -1.53 | 0.01 0.01 -0.04 | 0.05 0.00 | -1.34 -1.37", "O2 | -1.06 -0.82 -1.42 | 0.01 0.02 0.01 | 0.01 0.00 | -1.38 -1.37", "O3 | 1.40 0.75 -2.63 | 0.00 0.01 0.02 | 0.00 0.00 | -1.37 -1.36", "O4 | 0.45 1.17 0.34 | 0.29 -0.09 0.13 | 0.84 0.00 | -0.81 -1.42", "O5 | -2.07 -0.77 1.35 | 0.00 0.00 0.02 | 0.00 0.00 | -1.36 -1.36", "O6 | 0.57 -2.58 0.40 | 0.02 0.00 0.00 | 0.00 0.00 | -1.37 -1.38", "O7 | 2.13 -0.75 2.47 | 0.01 -0.03 0.05 | 0.00 0.00 | -1.37 -1.37", "O8 | -0.05 0.92 3.16 | 0.01 -0.02 0.04 | 0.00 0.00 | -1.36 -1.36", "O9 | -0.04 -2.43 3.15 | 0.00 -0.01 0.01 | 0.00 0.00 | -1.36 -1.36", "Ga1 | 0.06 2.40 1.77 | 0.07 -0.09 -0.12 | 0.01 0.00 | 2.04 2.00", "O10 | 2.90 2.29 -0.67 | 0.08 0.04 -0.05 | 0.01 0.00 | -1.34 -1.34", "O11 | 2.00 2.30 2.38 | 0.04 0.05 0.11 | 0.01 0.00 | -1.35 -1.35", "O12 | -0.07 3.84 3.14 | 0.01 -0.01 -0.03 | 0.00 0.00 | -1.35 -1.35", "Ga2 | 1.83 3.81 3.82 | -0.01 -0.01 0.01 | 0.00 0.00 | 2.04 2.05"]}, "curves_in_HSE06": {"columns": "x | Q in u½Å | the cell's energy in eV above its own minimum, of Ca_Ga–Li_Ga(-2) | of Ca_Ga–Li_Ga(-3). Brackets mark a point that the curve leaves out, as one charge's electrons are changing their state there or before it, and a dash one that wasn't obtained.", "points": ["-1.51 | -4.31 | 2.600 | (6.288)", "-1.11 | -3.17 | 1.401 | 4.566", "-0.73 | -2.09 | 0.603 | 3.109", "-0.36 | -1.03 | 0.145 | 1.930", "0.00 | 0.00 | 0.000 | 1.046", "0.25 | 0.71 | 0.068 | 0.589", "0.50 | 1.43 | 0.266 | 0.261", "0.75 | 2.14 | 0.582 | 0.065", "1.00 | 2.85 | 0.993 | 0.000", "1.37 | 3.89 | (1.644) | 0.139", "1.76 | 5.03 | – | 0.598", "2.17 | 6.18 | – | 1.401", "2.59 | 7.39 | – | 2.610"]}, "host_crystal": {"primitive_cell_Å": ["0.0000 3.0398 0.0000", "-1.3888 0.0000 5.6410", "6.1283 -1.5199 0.0022"], "supercell_matrix": [[-2, -2, -1], [-4, 1, 0], [1, -1, -2]], "nearest_image_Å": 12.6, "means_over_directions_in_r²SCAN": {"optical_permittivity": 3.78, "static_permittivity": 11.0, "mean_longitudinal_optical_phonon_meV": 80}, "masses_of_one_band_and_valley_in_HSE06": {"electron": {"density_of_states": 0.27, "harmonic_mean": 0.27}, "hole": {"density_of_states": 3.7, "harmonic_mean": 3.6}}}, "notes_on_the_results": {"notes_with_values_in_HSE06_unless_they_name_another_method": ["This Ca_Ga–Li_Ga(-3) lies 0.10 eV above the lowest that was found at that charge, and so is metastable. The level between the two charges' lowest states is at 2.59 eV from the valence band's edge.", "In the search for starts this pair at -3 lay above its separated parts at every Fermi level, so there it isn't bound, and would last only while they can't move."]}, "run_times": ["HSE06 relaxation and search for lower electronic states in our DFT code, 4 runs (170 atoms): 22 to 42 s each on one H100.", "HSE06 in our DFT code: both charges' relaxations, the points of both curves, and the searches for lower electronic states (170 atoms): 236 s on one H100.", "HSE06 relaxation of the perfect supercell, and band edges in the primitive cell, in our DFT code (170 atoms): 19 s on one H200.", "HSE06 electron–phonon couplings with the band edges in our DFT code (170 atoms): 190 s on one H100.", "DD-r²SCAN in our DFT code: both charges' relaxations, the points of both curves, and the searches for lower electronic states (170 atoms): 333 s on one H100.", "DD-r²SCAN relaxation of the perfect supercell, and band edges in the primitive cell, in our DFT code (170 atoms): 17 s on one H200.", "HISS in our DFT code: both charges' relaxations, the points of both curves, and the searches for lower electronic states (170 atoms): 323 s on one H100.", "HISS relaxation of the perfect supercell, and band edges in the primitive cell, in our DFT code (170 atoms): 51 s on one H200.", "r²SCAN in our DFT code: both charges' relaxations, the points of both curves, and the searches for lower electronic states (170 atoms): 1,348 s on 32 vCPUs (AMD EPYC 9755).", "r²SCAN relaxation of the perfect supercell, and band edges in the primitive cell, in our DFT code (170 atoms): 20 s on 32 vCPUs (AMD EPYC)."]}